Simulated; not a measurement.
{"formula": "Rb2ScIO6", "space_group": "R-3m", "property": "relaxed structure and formation energy", "method": {"name": "r²SCAN", "program": "dft", "known_error": "On oxides and halides in our tests, it missed measured formation enthalpies by 0.07 eV per atom and volumes by 1% on average. Its competing phases and elements may have used any of our builds. Put on one zero, their energies agreed within 0.13 meV per atom in nine of ten, but about one magnetic run in fifty ended in another state."}, "notes": ["A learned potential took the relaxation's first steps, and DFT finished it. No distortion of lower symmetry was looked for, except any that an order of spins or orbitals brings, so the crystal may be unstable against one.", "The values with spin–orbit coupling rest on a further run, with no atom moved. All the others leave it out.", "The hull is built from a list of measured and predicted phases of these elements, in the same method. Most of those were relaxed by a learned potential and then loosely by DFT, which in a few left the potential's cell as it was.", "In our tests the cohesive energies of 22 transition metals missed by 0.4 eV per atom on average, and a compound carries its elements' errors in proportion.", "A label such as Rb1 counts that element's sites, in the structure's order.", "The formation energy is relative to bcc Rb, hcp Sc (ferromagnetic in r²SCAN, unlike the real metal; the moments lower that metal by about 40 meV per Sc atom), solid I₂ and O₂ molecules.", "Our list of phases has no other structure of this formula, so none was compared.", "The gap in r²SCAN is typically 20 to 30% too narrow, by our tests."], "structure": {"cell": {"a": 5.962, "c": 28.749}, "sites": [["Rb", "6c", 0, 0, 0.1312], ["Rb", "6c", 0, 0, 0.2761], ["Sc", "6c", 0, 0, 0.4019], ["I", "3a", 0, 0, 0], ["I", "3b", 0, 0, 0.5], ["O", "18h", 0.1419, 0.8581, 0.4589], ["O", "18h", 0.1514, 0.8486, 0.0371]], "relaxed_in": "r²SCAN", "before_relaxation": {"source": "a calculated one from the Alexandria database", "space_group": "R-3m", "cell": {"a": 6.041, "c": 29.083}, "sites": [["Rb", "6c", 0, 0, 0.1313], ["Rb", "6c", 0, 0, 0.276], ["Sc", "6c", 0, 0, 0.402], ["I", "3a", 0, 0, 0], ["I", "3b", 0, 0, 0.5], ["O", "18h", 0.1415, 0.8585, 0.4587], ["O", "18h", 0.1518, 0.8482, 0.0372]]}}, "values": {"formation_energy_eV_per_atom": -1.774, "energy_above_hull_meV_per_atom": 15, "cohesive_energy_eV_per_atom": 4.16, "band_gap_eV": 2.51, "gap_is_direct": true, "least_direct_gap_eV": 2.51, "density_g_per_cm3": 4.94, "volume_Å3_per_atom": 14.75, "magnetic_order": "none", "formation_energy_with_spin_orbit_eV_per_atom": -1.765, "band_gap_with_spin_orbit_eV": 2.52, "least_direct_gap_with_spin_orbit_eV": 2.52, "dimensions_of_bonding": 3, "is_polar": false, "nearest_neighbours_Å": {"I–O": 1.88, "Sc–O": 2.09, "Rb–O": 2.79}, "neighbours": {"Rb1 and Rb2": "12 O at 2.79 to 3.30 Å", "Sc": "6 O (3 at 2.09 and 3 at 2.20 Å) [ScO₆ octahedron, angles 71 to 103°]", "I1 and I2": "6 O at 1.88 to 1.89 Å [IO₆ octahedron, angles 85 to 95°]", "O1 and O2": "1 I at 1.88 to 1.89 Å, 1 Sc at 2.09 to 2.20 Å (I–O–Sc 87 to 171°) and 4 Rb at 2.79 to 3.30 Å"}, "shortest_distances_of_other_pairs_Å": {"Rb–Sc": 3.46}, "lowest_mixture_of_other_formulas": [{"formula": "Rb4I2O9", "space_group": "P6_3/mmc", "share_of_atoms": 0.75, "formation_energy_eV_per_atom": -1.1, "structure_is_by_analogy": true}, {"formula": "Sc2O3", "space_group": "Ia-3", "share_of_atoms": 0.25, "formation_energy_eV_per_atom": -3.857, "structure_is_from": "the Materials Project"}], "energy_above_that_mixture_meV_per_atom": 15}, "notes_on_the_results": {"notes": ["Through its 6 O, Sc shares a face with 1 I, and corners with 3 I. Through its 6 O, I1 shares corners with 6 Sc. Through its 6 O, I2 shares faces with 2 Sc. That count leaves out Rb.", "No moments survive from a start with parallel spins.", "The band gap is direct, at Γ."]}, "run_times": {"relaxation_and_ground_state": ["The learned potential PET-MAD, first guess at the structure, which DFT may not use (20 atoms): 18 s on 4 vCPUs (AMD EPYC).", "r²SCAN single point, 3 runs (20 atoms): from 7 s (25 k-points) to 20 s (196 k-points) on 4 vCPUs (Intel Xeon), summing to 44 s.", "r²SCAN relaxation (20 atoms, 32 k-points, 5 steps): 13 s on 4 vCPUs (Intel Xeon).", "r²SCAN single point with band energies (20 atoms, 32 k-points, bands at 39 k-points): 8 s on 16 vCPUs (Intel Xeon).", "r²SCAN single point with band energies (20 atoms, 32 k-points, bands at 3 k-points): 9 s on 4 vCPUs (Intel Xeon).", "r²SCAN+SOC single point with band energies (20 atoms, 25 k-points, bands at 8 k-points): 12 s on 16 vCPUs (Intel Xeon).", "Together these used 11 vCPU-minutes."]}}